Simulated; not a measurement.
{"formula": "K4HI2Cl", "space_group": "P2/m", "property": "spin–orbit splittings at the band edges", "method": {"name": "r²SCAN with spin–orbit coupling", "program": "dft", "known_error": "In our tests on 11 semiconductors with no atom heavier than tellurium, r²SCAN's split-off energies were typically 5% under the measured ones (in Carrier and Wei, arXiv:cond-mat/0403409), while its gaps are usually too narrow, and its spin splittings have had only one test against measurement (Sakano et al., arXiv:1205.3005)."}, "notes": ["The bands, and so the gap, were made self-consistent with spin–orbit coupling, with no atom moved.", "The crystal has an inversion, which with time reversal keeps every level twofold, so no band's spins are split.", "Coordinates of k are in the reciprocal axes of the conventional cell.", "The remaining notes are on the crystal's structure and ground state.", "The gap in r²SCAN+rVV10 is typically 20 to 30% too narrow, by our tests."], "values": {"r²SCAN_gap_without_the_coupling_eV": 4.27, "r²SCAN_gap_with_the_coupling_eV": 4.27, "valence_top_at": "zone-boundary point k = (0.5, 0.5, 0)", "conduction_bottom_at": "zone-boundary point k = (0.5, 0, 0)", "valence_spin_splitting_meV": 0, "valence_spin_splitting_coefficient_α_eV_Å": 0, "conduction_spin_splitting_meV": 0, "conduction_spin_splitting_coefficient_α_eV_Å": 0}, "structure": {"cell": {"a": 7.965, "b": 4.603, "c": 8.045, "beta": 109.18}, "sites": [["K", "2m", 0.2538, 0, 0.787], ["K", "2n", 0.2303, 0.5, 0.2106], ["H", "1a", 0, 0, 0], ["I", "1f", 0, 0.5, 0.5], ["I", "1g", 0.5, 0, 0.5], ["Cl", "1e", 0.5, 0.5, 0]], "relaxed_in": "r²SCAN+rVV10", "starting_structure": "a calculated one from the Alexandria database"}, "ground_state": {"method": "r²SCAN+rVV10", "program": "dft", "energy_above_hull_meV_per_atom": 43, "magnetic_order": "none"}, "notes_on_the_results": {"notes": ["Without the coupling, neither edge is a threefold level that lies clear of the other bands, so no split-off energy is given."]}, "run_times": {"this_property": ["r²SCAN single point, 2 runs (8 atoms): 9 s (32 k-points) and 20 s (128 k-points) on 4 vCPUs (Intel Xeon).", "r²SCAN single point with band energies, 3 runs (8 atoms, 32 k-points): from 10 s (bands at 11 k-points) to 17 s (bands at 96 k-points) on 4 vCPUs (Intel Xeon), summing to 42 s.", "r²SCAN+SOC single point with band energies (8 atoms, 32 k-points, with a search for the band edges over many further k-points): 11 s on 16 vCPUs (Intel Xeon).", "Together these used 7.7 vCPU-minutes."]}}